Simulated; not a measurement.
{"property": "formation energy and charge levels of a defect in a 2D semiconductor or insulator", "host": "monolayer WS₂ (2H)", "formula": "WS2", "defect": "an adatom of Rb", "symbol": "Rb_ad", "series": ["Adatoms on monolayer WS₂, with what is put in changing", "Monolayers with Rb as an adatom, with the host changing"], "method": "Plane-wave PAW DFT in our DFT code, on a free-standing monolayer that repeats only in its plane, with no symmetry and no vibrations. r²SCAN+rVV10 made 65 rough relaxations in a cell of 48 sites at one k-point, from different sites, remade bonds, random moves and net spins, and from the lowest neutral shapes among 120 relaxations in a learned potential. The search had no starts from the learned potential PET-MAD. In 3,051 other cases its starts gave a neutral form over 0.1 eV (4% of a typical gap) below the other first starts' in 1.0%, and such a form of another defect in 2.4%. That test covered only neutral states. r²SCAN+rVV10 relaxed the lowest few at each charge in the main cell of 108 sites at Γ, and HSE06, which has no dispersion here, relaxed the lowest few of those, and each charge's shape at the next. r²SCAN+rVV10 also tried HSE06's lowest. rev-vdW-DF2 relaxed only r²SCAN+rVV10's lowest, or failing that HSE06's. Each of these three functionals has its own lattice, which is held. Forces were brought under 0.025 eV/Å. The charges from −2 to +2 were tried. The screened hybrid is a single point on HSE06's structure. It is r²SCAN with a share of exact exchange that follows the sheet's calculated screening, from 7% at short range to 100% at long range. Spin–orbit coupling is only in the values that name it, which are single points with any moment along the normal. Each listed charge's lowest state in the main cell was tested by our DFT code's search for lower electronic states. A charged cell is corrected to a lone defect by our own form of the dielectric-slab correction (after Komsa and others, Phys. Rev. X 4, 031044), with r²SCAN+rVV10's static polarisabilities and the far atoms' potentials.", "lab_check_and_known_error": "This kind missed its lab check for levels, sites and ionisation energies, and passed it for the type of doping. The levels were measured by tunnelling in Mo and W dichalcogenides on substrates, while these sheets are free, and are themselves uncertain by 0.1 to 0.35 eV. With spin–orbit shifts added, HSE06's one-electron levels missed 21 measured depths by 0.30 eV on average (14% of the gap, against a mark of 10%), mostly by being shallower, and ordered 87% of clearly different pairs rightly. Its charge transition levels missed 12 by 0.29 eV (15%), the screened hybrid's by 0.27 (14%), and both ordered only 55% rightly. HSE06 had the measured type of doping in 24 of 26 cases, and the site, shape or spin in 10 of 14, some of them measured on thicker crystals, and two hosts' ionisation energies missed by 3% on average. Before doubtful measurements were set aside those were 25 of 29, 10 of 15 and, for three hosts, 6%. No formation energy was checked against a measurement. In r²SCAN+rVV10, and mostly in Mo and W dichalcogenides, a cell about twice as large moved formation energies and levels by 0.02 eV on average (under 1% of the mean energy or gap), though a shallow carrier's can move by 0.2. In that functional VASP repeated 49 formation energies to 0.02 eV on average (0.7% of their mean size), and 99 levels to under 0.01 eV (0.3% of the gap). In 59 cases from across this kind, a search with three times the starts found an HSE06 state that was over 0.1 eV lower (4% of a typical gap) at 10 of 195 charges, by up to 0.85 eV, though at none in a Mo or W dichalcogenide.", "definitions": "A defect counts as named while its guests stay near their sites and no other atom leaves its own by most of a bond. Other defects of the same atoms, such as swaps, weren't searched in full. Charge transition levels are thermodynamic, between the lowest shapes and spins found at each charge, and include the weakly screened energy of charging a sheet in vacuum. Of the band gaps, only the screened hybrid's and G₀W₀'s have that energy too, so a level just beyond another method's edge (a negative depth) can be inside a free sheet's gap. The screened hybrid's depths can be a few tenths of an eV too large, as its gap is mostly wider than G₀W₀'s and lacks spin–orbit coupling. A substrate or a dielectric would narrow the gap, and make donors and acceptors shallower. A carrier spreads over the cell if its mean weight on the outer half of the atoms is over 60% of that on all. A charge that is only such a carrier isn't counted, and a method that doesn't hold a charge has no value for its levels. A defect that is positive at mid-gap acts as a donor, and one that is negative as an acceptor, while a neutral one may still be a deep trap. There two charges are given where a level lies within 0.1 eV, and a neutral defect's spread carrier counts as given up. The screening length is 2π times the in-plane polarisability. One-electron levels are Kohn–Sham eigenvalues above that method's valence band, aligned by the far atoms with no charge correction. They're among the ten bands on either side of the last filled one, less those that spread over the cell. Without spin or spin–orbit coupling each holds two electrons. HSE06's solid reservoirs have r²SCAN+rVV10's cells, which are scaled to its own minimum unless they hold layers, chains or molecules. In a limit that is rich in one of the host's elements, the monolayer sets the other's, and no further compound is considered. A method in which the monolayer is unstable against its elements has no such limits. Heights count from the bent sheet, and nearest atoms are in Å from the defect's middle, with z along the normal. Moments are Hirshfeld's. A small v is a vacancy.", "notes": ["At the charge +2, r²SCAN+rVV10 didn't hold a further hole at the defect.", "At the charge -1, r²SCAN+rVV10 didn't hold a further electron at the defect.", "At the charge -2, r²SCAN+rVV10 didn't hold a further electron at the defect."], "host_values": {"lattice_constants_Å": {"HSE06": [3.159], "r²SCAN+rVV10": [3.17], "rev-vdW-DF2": [3.173]}, "bonds_in_HSE06_Å": {"W–S": [2.4]}, "band_gap_eV": {"HSE06": 2.36, "screened hybrid": 2.93, "r²SCAN+rVV10": 1.97, "rev-vdW-DF2": 1.86, "r²SCAN+rVV10 with spin–orbit coupling": 1.71, "G₀W₀ from r²SCAN, on HSE06's structure": 2.7}, "valence_band_from_the_vacuum_eV": {"HSE06": -6.11, "screened hybrid": -6.43, "r²SCAN+rVV10": -5.95, "rev-vdW-DF2": -5.93, "r²SCAN+rVV10 with spin–orbit coupling": -5.72}, "static_screening_length_in_r²SCAN+rVV10_Å": 37.7, "formation_energy_eV_per_formula_unit": {"HSE06": -2.74, "r²SCAN+rVV10": -2.55, "rev-vdW-DF2": -2.49}}, "formation_energy_when_neutral_eV": {"caution": "Some of these results are doubtful; see the notes after them.", "from bcc Rb": {"HSE06": -0.51, "r²SCAN+rVV10": -0.87, "rev-vdW-DF2": -0.65}, "notes_on_the_results": {"caution": ["A carrier spreads over the cell, so this value depends on the cell's size. In r²SCAN+rVV10 it moves by +0.32 eV from Γ to the zone's boundary."]}}, "energy_released_as_the_free_neutral_atom_joins_the_sheet_eV": {"HSE06": 1.25, "r²SCAN+rVV10": 1.69, "rev-vdW-DF2": 1.39}, "charge_with_the_Fermi_level_at_mid_gap": {"HSE06": "+1", "screened hybrid": "+1", "r²SCAN+rVV10": "+1", "rev-vdW-DF2": "+1"}, "charges_stable_within_the_gap": {"HSE06": [1, 0], "screened hybrid": [1, 0]}, "charge_transition_levels": [{"transition": "(+1/0)", "caution": "Some of these results are doubtful; see the notes after them.", "from_the_vacuum_eV": {"HSE06": -4.19, "screened hybrid": -4.24, "r²SCAN+rVV10": -4.35, "rev-vdW-DF2": -4.42, "r²SCAN+rVV10 with spin–orbit coupling": -4.38}, "above_the_valence_band_eV": {"HSE06": 1.92, "screened hybrid": 2.19, "r²SCAN+rVV10": 1.6, "rev-vdW-DF2": 1.5, "r²SCAN+rVV10 with spin–orbit coupling": 1.35}, "below_the_conduction_band_eV": {"HSE06": 0.44, "screened hybrid": 0.74, "r²SCAN+rVV10": 0.38, "rev-vdW-DF2": 0.36, "r²SCAN+rVV10 with spin–orbit coupling": 0.37}, "notes_on_the_results": {"caution": ["A carrier spreads over the cell, so this is a shallow, band-like level whose depth is mostly set by the cell's size, above all in the screened hybrid. In r²SCAN+rVV10 it moves by +0.32 eV from Γ to the zone's boundary."]}}], "agreement_of_the_methods": "HSE06, r²SCAN+rVV10 and rev-vdW-DF2 agree on the sign of the formation energy from the elements, and span 0.36 eV, or 41% of the largest. HSE06, screened hybrid, r²SCAN+rVV10 and rev-vdW-DF2 agree on its charge at mid-gap. From the vacuum, the 4 functionals' (+1/0) levels span 0.23 eV, or 10% of HSE06's gap.", "states": [{"charge": 1, "method": "HSE06", "net_spin_μB": 0, "structure": "One Rb lies 2.87 Å beyond the sheet's outer plane of atoms, in line with a site of W along the normal, with 3 S at 3.41 Å and 1 W at 4.43 Å.", "Bader_charges_e": ["Rb +0.93"], "one_electron_levels_in_the_gap_eV": {"HSE06": [], "r²SCAN+rVV10 with spin–orbit coupling": []}, "charge_correction_eV": 1.21, "nearest_atoms": ["Rb 0.00 0.00 4.44", "S 0.00 1.83 1.56", "S 1.59 -0.92 1.56", "S -1.59 -0.92 1.56", "W 0.00 0.00 0.01"]}, {"charge": 0, "method": "HSE06", "net_spin_μB": 1, "structure": "One Rb lies 2.69 Å beyond the sheet's outer plane of atoms, in line with a site of W along the normal, with 3 S at 3.27 Å and 1 W at 4.25 Å.", "largest_moments_μB": ["W 0.10", "W 0.07", "W 0.07", "W 0.07", "W 0.07", "W 0.07", "W 0.07"], "Bader_charges_e": ["Rb +0.91"], "electrons_spread_over_the_cell": 1, "one_electron_levels_in_the_gap_eV": {"HSE06": [], "r²SCAN+rVV10 with spin–orbit coupling": []}, "nearest_atoms": ["Rb 0.00 0.00 4.26", "S 0.00 1.84 1.55", "S 1.59 -0.92 1.55", "S -1.59 -0.92 1.55", "W 0.00 0.00 0.00"], "next_states_found": [{"higher_by_eV": {"HSE06": 0.03}, "net_spin_μB": 1, "structure": "One Rb lies 2.71 Å beyond the sheet's outer plane of atoms, in a hollow, with 3 S at 3.29 Å."}]}], "lowest_neutral_shapes_of_the_search": [{"method": "r²SCAN+rVV10, roughly, in the small cell", "above_the_lowest_eV": 0.0, "net_spin_μB": 1, "structure": "One Rb lies 2.63 Å beyond the sheet's outer plane of atoms, in line with a site of W along the normal, with 3 S at 3.20 and 3.23 (×2) Å and 1 W at 4.19 Å."}, {"method": "r²SCAN+rVV10, roughly, in the small cell", "above_the_lowest_eV": 0.03, "net_spin_μB": 1, "structure": "One Rb lies 2.64 Å beyond the sheet's outer plane of atoms, in a hollow, with 3 S at 3.19, 3.23 and 3.26 Å and 1 W at 4.54 Å."}], "run_times": ["r²SCAN+rVV10 single point in our DFT code (48 atoms): 13 s on 4 vCPUs (AMD EPYC).", "r²SCAN+rVV10 rough relaxations of the search, up to eight in turn, in our DFT code, 14 runs (49 atoms): 44 to 11,072 s each on 4 vCPUs (AMD EPYC, AMD EPYC 9755).", "relaxations with a learned potential, and not DFT (49 atoms): 12 s on one shared H100.", "r²SCAN+rVV10 single point in our DFT code, 4 runs (108 to 109 atoms): 21 to 125 s each on 16 vCPUs (AMD EPYC, AMD EPYC 9755).", "r²SCAN+rVV10 relaxation in our DFT code, 9 runs (109 atoms): 77 to 1,697 s each on 16 vCPUs (AMD EPYC 9755, Intel Xeon 6975P-C).", "HSE06 single point in our DFT code (108 atoms): 15 s on one H200.", "HSE06 relaxation in our DFT code, 4 runs (109 atoms): 14 to 22 s each on one H100.", "HSE06 search for a lower electronic state in our DFT code, 3 runs (109 atoms): 39 to 78 s each on one H100.", "r²SCAN+rVV10 search for a lower electronic state in our DFT code, 3 runs (109 atoms): 255 to 776 s each on 16 vCPUs (AMD EPYC 9755).", "screened hybrid single point in our DFT code (108 atoms): 20 s on one H200.", "screened hybrid single point with a search for a lower electronic state in our DFT code, 2 runs (109 atoms): 31 to 112 s each on one H100.", "rev-vdW-DF2 single point in our DFT code (108 atoms): 19 s on 16 vCPUs (AMD EPYC).", "rev-vdW-DF2 relaxation with a search for a lower electronic state in our DFT code, 2 runs (109 atoms): 60 to 273 s each on 16 vCPUs (AMD EPYC 9755).", "r²SCAN+rVV10 spin–orbit single point in our DFT code (108 atoms): 9 s on one H200.", "r²SCAN+rVV10 spin–orbit single point with a search for a lower electronic state in our DFT code, 2 runs (109 atoms): 16 to 43 s each on one H100."]}